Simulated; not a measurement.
{"formula": "Sr6IrIn2", "space_group": "P2_1/c", "property": "electric field gradients and quadrupole couplings", "method": {"name": "r²SCAN", "program": "dft", "known_error": "These runs use the DFT code's usual PAW data, as the ground state did."}, "notes": ["The gradients are for atoms at rest. Vzz is the tensor's principal value of largest size. A coupling is the size of eQVzz/h, for the isotope's tabulated quadrupole moment Q (Stone, IAEA, INDC(NDS)-0833, 2021). A site's number counts its element's sites in the structure's order.", "Spin–orbit coupling is left out, which can move the gradients at and beside Ir and In. In our tests it moved some heavy elements' by next to nothing, and Bi's in Bi₂Se₃ by over half.", "The gradients are those of the magnetic state, whose order, uneven filling of the orbitals or slight distortion can give a site a gradient or an asymmetry that the structure's symmetry forbids. Where it makes a site's atoms differ, the largest is given. An NQR line leaves out the hyperfine field of that order, which would split it.", "The remaining notes are on the crystal's structure and ground state.", "r²SCAN can give a metal moments that are too large, or that the real one lacks, and can choose the wrong order."], "caution": "Some of these results are doubtful; see the notes after them.", "values": {"sites": {"Sr1": {"Vzz_1e21_V_per_m2": -3.07, "asymmetry": 1.0, "isotope": "87Sr", "quadrupole_coupling_size_MHz": 22.7, "highest_NQR_line_MHz": 3.46}, "Sr2": {"Vzz_1e21_V_per_m2": 5.8, "asymmetry": 0.61, "isotope": "87Sr", "quadrupole_coupling_size_MHz": 42.8, "highest_NQR_line_MHz": 6.91}, "Sr3": {"Vzz_1e21_V_per_m2": -0.87, "asymmetry": 0.96, "isotope": "87Sr", "quadrupole_coupling_size_MHz": 6.45, "highest_NQR_line_MHz": 0.99}, "Ir": {"Vzz_1e21_V_per_m2": 5.4, "asymmetry": 0.69, "Vzz_axis": "at 49° to its shortest bond (to Sr)", "isotope": "191Ir", "quadrupole_coupling_size_MHz": 107, "highest_NQR_line_MHz": 57.3}, "In": {"Vzz_1e21_V_per_m2": 4.7, "asymmetry": 0.19, "isotope": "115In", "quadrupole_coupling_size_MHz": 87.7, "highest_NQR_line_MHz": 14.6}}}, "structure": {"cell": {"a": 7.415, "b": 9.074, "c": 13.129, "beta": 123.53}, "sites": [["Sr", "4e", 0.139, 0.033, 0.2512], ["Sr", "4e", 0.2017, 0.7035, 0.0585], ["Sr", "4e", 0.3836, 0.1573, 0.0548], ["Ir", "2a", 0, 0, 0], ["In", "4e", 0.2919, 0.1104, 0.7411]], "relaxed_in": "r²SCAN", "starting_structure": "a calculated one from the Alexandria database"}, "ground_state": {"method": "r²SCAN", "program": "dft", "energy_above_hull_meV_per_atom": 65, "magnetic_order": "ferromagnetic"}, "notes_on_the_results": {"notes": ["By Löwdin's projections in the DFT code, Ir's d orbitals hold 8.39 electrons, and dxy + dx²−y² − (dxz + dyz)/2 − dz² is −0.01, with z along the axis of Vzz. These counts move charge from anions to cations, so they compare only between sites with like neighbours, and to about 0.03 electron. A positive imbalance makes Vzz more positive, but uneven p orbitals, which aren't counted, often outweigh it.", "The gradient at Ir is less sure than the known error says.", "At Sr1, Sr2, Sr3 and In, a coarser mesh of k-points may change the gradient by up to a quarter, or by 0.04 × 10²¹ V/m² where it is small.", "Where the asymmetry is near 1, Vzz's sign and axis say little."]}, "run_times": {"this_property": ["r²SCAN single point with electric field gradients (18 atoms, 280 k-points, spin-polarised): 5.5 min on 16 vCPUs (Intel Xeon).", "r²SCAN single point with electric field gradients on a coarser k-mesh as a check (18 atoms, 120 k-points, spin-polarised): 65 s on 16 vCPUs (Intel Xeon).", "r²SCAN single point (18 atoms, 144 k-points, spin-polarised): 9.2 min on 16 vCPUs (Intel Xeon).", "Together these used 4.2 vCPU-hours."]}}